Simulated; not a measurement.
{"formula": "SrMg2", "space_group": "P6_3/mmc", "property": "surface energy and work function", "of": {"face": "(1 0 -1 0)", "termination": "Sr2Mg, with 2 Mg at 0.93 Å beneath it as cut"}, "method": {"name": "r²SCAN on a slab", "program": "dft", "known_error": "In our r²SCAN tests, work functions were 0.2 eV too low on average and up to 0.7 (37 faces of 16 crystals), and five elements' mean surface energies within 21% of measurement; compounds' are untested."}, "notes": ["The surface stress is rough: in our test on one face of a metal, it went from 0.8 to 1.9 N/m with the mesh and the thickness.", "The cut breaks 23.8 Sr–Mg (3.74 to 3.79 Å), 5.9 Mg–Mg (3.25 Å) and 5.9 Sr–Sr (3.94 Å) bonds per nm², for the two new faces together.", "The slab is bare and stoichiometric. A learned potential (PET-OMat) chose its cut and starting positions, from which r²SCAN relaxed it. A reconstruction may have been missed, and no other thickness was tried."], "structure": {"cell": {"a": 6.463, "c": 10.423}, "sites": [["Sr", "4f", "1/3", "2/3", 0.0604], ["Mg", "2a", 0, 0, 0], ["Mg", "6h", 0.8341, 0.6682, 0.25]], "relaxed_in": "r²SCAN", "starting_structure": "a calculated one from the Materials Project", "slab": {"atoms": 24, "thickness_A": 11.2, "surface_cell": {"a": 6.46, "b": 10.42, "gamma": 90.0}}}, "values": {"surface_energy_J_per_m2": 0.59, "work_function_eV": 2.77, "tensile_surface_stress_averaged_over_directions_N_per_m": 0.5, "outer_atoms_move_out_from_slab_middle_A": {"Mg": -0.08, "Sr": 0.01}}, "ground_state": {"method": "r²SCAN", "program": "dft", "energy_above_hull_meV_per_atom": 0, "magnetic_order": "none"}, "run_times": {"this_property": ["The learned potential PET-OMat, first guess at the structure, which DFT may not use (12 atoms): 10 s on 4 vCPUs (AMD EPYC).", "The learned potential PET-OMat, screening and relaxations of candidate slabs, 3 runs (at most 112 atoms): from 30 s (1 face) to 3.7 min (12 faces) on 16 vCPUs (AMD EPYC), summing to 5.3 min.", "r²SCAN relaxation in a fixed cell, 7 runs (cell with vacuum, 4 steps): from 12 s (12 atoms, 36 k-points) to 99 s (36 atoms, 18 k-points) on 16 vCPUs, summing to 6.2 min.", "r²SCAN single point, 10 runs: from 18 s (12 atoms, 567 k-points) to 2.7 min (72 atoms, 25 k-points, cell with vacuum) on 16 vCPUs, summing to 9.7 min.", "r²SCAN single point, 2 runs (12 atoms, 81 k-points, cell with vacuum): 38 to 43 s each on 4 vCPUs (Intel Xeon).", "Together these used 5.7 vCPU-hours.", "These runs were for 7 cuts of its faces together."]}}